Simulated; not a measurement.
{"formula": "LiTlScCl5", "space_group": "C2/c", "property": "orbital make-up of the electronic states", "method": {"name": "r²SCAN+rVV10, with Löwdin's projections of the states", "program": "our DFT code", "known_error": "In our tests on 61 crystals, our DFT code and VASP agreed within 0.05 eV on a centre and 1 point on a share nine times in ten, but another choice of orbitals often changes a share by 10 to 60% of itself, and typically moves a centre by 0.1 eV, or by 0.3 for an early metal's d and 0.7 for a metal's p."}, "notes": ["Our DFT code projects the states on free atoms' orbitals, made orthogonal by Löwdin's method, and our own script averages over energy, so counts and shares are approximate.", "A shell's centre is the mean energy of the middle 80% of its filled states, over all its element's atoms, and its marks are the means around their 10% and 90% points. Its count includes its share of the bonds, so a formally empty shell has one too.", "Energies are from the valence-band top, and states are counted down to −17 eV. A shell may have gaps between its marks, so its centre is a mean and needn't be a level. Weight in a distant band can pull a mark far out, and the centre too.", "The shares of the highest filled and the lowest empty state are means over any states that are degenerate with them. Those within 0.3 eV can differ, since a flatter band nearby can outweigh that state.", "The rest of the states lies in shells that aren't named, such as most elements' outer s, or in no orbital, as between the atoms. Most metals' empty p shells aren't projected on, so their neighbours' counts and shares take in part of that weight.", "The d shell of Sc is wide enough to take in part of the neighbours' states, so its weight in the filled states can be too high.", "These states are calculated without spin–orbit coupling, which would split Tl 6p.", "The remaining notes are on the crystal's structure and ground state.", "The gap of a halide in r²SCAN+rVV10 is typically 25 to 35% too narrow, by our tests."], "structure": {"cell": {"a": 8.262, "b": 11.494, "c": 9.342, "beta": 109.88}, "sites": [["Li", "4e", 0, 0.3146, 0.25], ["Tl", "4e", 0, 0.6486, 0.25], ["Sc", "4a", 0, 0, 0], ["Cl", "4e", 0, 0.9253, 0.25], ["Cl", "8f", 0.1058, 0.1955, 0.1], ["Cl", "8f", 0.1983, 0.4319, 0.444]], "relaxed_in": "r²SCAN+rVV10", "starting_structure": "a calculated one from the Alexandria database"}, "values": {"filled_shells": {"Tl 6s": {"electrons_per_atom": 2.0, "centre_eV": -2.76, "lower_mark_eV": -4.3, "upper_mark_eV": -0.3}, "Tl 6p": {"electrons_per_atom": 0.7, "centre_eV": null, "lower_mark_eV": null, "upper_mark_eV": -1.4}, "Sc 3d": {"electrons_per_atom": 1.5, "centre_eV": null, "lower_mark_eV": null, "upper_mark_eV": -1.5}, "Cl 3p": {"electrons_per_atom": 5.5, "centre_eV": -2.02, "lower_mark_eV": -3.4, "upper_mark_eV": -1.0}}, "shares_within_0.3_eV_of_the_valence_band_top_percent": {"Cl 3p": 65, "Tl 6s": 32, "Sc 3d": 1, "the rest": 1}, "shares_within_0.3_eV_of_the_conduction_band_bottom_percent": {"Sc 3d": 88, "Cl 3p": 7, "Tl 6p": 2, "the rest": 3}, "shares_of_the_highest_filled_state_percent": {"Cl 3p": 65, "Tl 6s": 34, "the rest": 1}, "shares_of_the_lowest_empty_state_percent": {"Sc 3d": 91, "Cl 3p": 6, "the rest": 3}}, "ground_state": {"method": "r²SCAN+rVV10", "program": "our DFT code", "energy_above_hull_meV_per_atom": 35, "magnetic_order": "none"}, "notes_on_the_results": {"notes": ["Part of Tl 6p lies far down, among the s bands, which pull its lower mark down to −14.3 eV, and can pull its centre too, which comes out at −4.83 eV, so neither is given as a value.", "Part of Sc 3d lies far down, among the s bands, which pull its lower mark down to −11.4 eV, and can pull its centre too, which comes out at −3.25 eV, so neither is given as a value."]}, "run_times": {"this_property": ["Our DFT code, r²SCAN+rVV10 single point with density of states (16 atoms, 48 k-points, 567-point k-mesh for the density of states): 82 s on 16 vCPUs (Intel Xeon)."]}}